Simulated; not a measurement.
{"series": "BH2I* → BH2* + I*, on the clean faces of conductors", "what_changes": "the face", "about": "These values are gathered from the members' own records, and the series may have further members that aren't given here. A pair of members is compared in the methods that have both. The methods disagree on it if two put it in opposite orders, each by more than any stated margin, and it's otherwise too close to tell if one is within that margin. Signs are counted likewise. A percentage is null where the mean size is within the margin. Agreement between methods doesn't show that they're right.", "quantities": [{"quantity": "the reaction's energy, in eV", "methods_and_checks": ["Plane-wave PAW DFT. rev-vdW-DF2 made the structures and vibrations, from starts that learned potentials proposed, and r²SCAN+rVV10, optB88-vdW and RPBE are single points on those structures. optB88-vdW is close kin to rev-vdW-DF2, so their agreement shows little, and RPBE has no dispersion, so it binds large fragments too weakly. A star marks what is adsorbed. Each fragment is alone in its cell on a clean face, where a film that grows is crowded and rough. Energies are electronic, with no zero-point energy unless they say so. Against 9 binding energies of H, O and small molecules on Ru, Rh and Ir, derived from measurements, the mean absolute error was 0.33 eV (29% of the mean size) in rev-vdW-DF2, 0.49 (43%) in r²SCAN+rVV10, 0.33 (29%) in optB88-vdW and 0.29 (25%) in RPBE. In rev-vdW-DF2, all of them were too strong. RPBE's error is mostly that of NH₃ and two alkanes, which it binds too weakly or not at all. In rev-vdW-DF2, 7 differences between them of over 0.2 eV (0.61 on average) were 25% off, and 100% had the right sign. So rev-vdW-DF2 missed our pass mark (0.2 eV and 25%, with differences under 50% off and 85% right in sign). Trends between faces are barely tested. No measured case had a halogen, a precursor or a large ligand, or was on Mo or a compound."], "members": [{"member": "Mo(111)", "rev-vdW-DF2": -3.83, "r²SCAN+rVV10": -4.23, "optB88-vdW": -3.64, "RPBE": -3.48}, {"member": "Mo(321)", "rev-vdW-DF2": -1.37, "r²SCAN+rVV10": -1.54, "optB88-vdW": -1.34, "RPBE": -1.48}], "agreement": {"margin": 0.05, "all methods but RPBE": {"on_each_member's_sign": {"agree": 2, "disagree": 0}, "on_each_pair's_order": {"agree": 1, "disagree": 0}}, "all methods": {"on_each_member's_sign": {"agree": 2, "disagree": 0}, "on_each_pair's_order": {"agree": 1, "disagree": 0}}, "r²SCAN+rVV10 against rev-vdW-DF2": {"on_each_member's_sign": {"agree": 2, "disagree": 0}, "on_each_pair's_order": {"agree": 1, "disagree": 0}, "mean_difference": -0.285, "mean_absolute_difference_as_percent_of_the_mean_size": 11.0, "mean_absolute_difference_in_changes_between_members_as_percent_of_their_mean_size": 9.3}, "optB88-vdW against rev-vdW-DF2": {"on_each_member's_sign": {"agree": 2, "disagree": 0}, "on_each_pair's_order": {"agree": 1, "disagree": 0}, "mean_difference": 0.11, "mean_absolute_difference_as_percent_of_the_mean_size": 4.2, "mean_absolute_difference_in_changes_between_members_as_percent_of_their_mean_size": 6.5}, "RPBE against rev-vdW-DF2": {"on_each_member's_sign": {"agree": 2, "disagree": 0}, "on_each_pair's_order": {"agree": 1, "disagree": 0}, "mean_difference": 0.12, "mean_absolute_difference_as_percent_of_the_mean_size": 8.8, "mean_absolute_difference_in_changes_between_members_as_percent_of_their_mean_size": 18.7}}}, {"quantity": "the barrier, as the rise from the reactants to the highest of them, the top and the products, in eV", "methods_and_checks": ["Plane-wave PAW DFT. rev-vdW-DF2 made the structures and vibrations, from starts that learned potentials proposed, and r²SCAN+rVV10, optB88-vdW and RPBE are single points on those structures. optB88-vdW is close kin to rev-vdW-DF2, so their agreement shows little, and RPBE has no dispersion, so it binds large fragments too weakly. A star marks what is adsorbed. Each fragment is alone in its cell on a clean face, where a film that grows is crowded and rough. Energies are electronic, with no zero-point energy unless they say so. Against 15 barriers of small molecules on Ru, Rh, Ir and NiAl, derived from measurements (three are those of functionals that match molecular beams, one of them RPBE), the mean absolute error was 0.41 eV (46% of the mean size) in rev-vdW-DF2, 0.50 (55%) in r²SCAN+rVV10, 0.35 (39%) in optB88-vdW and 0.16 (18%) in RPBE. On average rev-vdW-DF2 put the 7 from the gas 0.56 eV (77%) too low, the 5 splittings on the surface 0.29 eV (31%) too low and the 3 recombinations 0.28 eV (22%) too high. In rev-vdW-DF2, 29 differences between them of over 0.2 eV (0.87 on average) were 58% off, and 86% had the right sign. So rev-vdW-DF2 missed our pass mark (0.2 eV and 25%, with differences under 50% off and 85% right in sign). RPBE met it. Trends between faces are barely tested. No measured case had a halogen, a precursor or a large ligand, or was on Mo or a silicide."], "members": [{"member": "Mo(111)", "note": "In DFT a rough band between a minimum of the reactants and one of the products showed no saddle above both, so the top is the highest minimum on it.", "rev-vdW-DF2": 0.04, "r²SCAN+rVV10": 0.04, "optB88-vdW": 0.03, "RPBE": 0.02}, {"member": "Mo(321)", "note": "In DFT a rough band between a minimum of the reactants and one of the products showed no saddle above both, so the top is the highest minimum on it.", "rev-vdW-DF2": 0.0, "r²SCAN+rVV10": 0.0, "optB88-vdW": 0.0, "RPBE": 0.0}], "agreement": {"margin": 0.05, "all methods but RPBE": {"on_each_member's_sign": {"agree": 0, "disagree": 0, "too_close_to_tell": 2}, "on_each_pair's_order": {"agree": 0, "disagree": 0, "too_close_to_tell": 1}}, "all methods": {"on_each_member's_sign": {"agree": 0, "disagree": 0, "too_close_to_tell": 2}, "on_each_pair's_order": {"agree": 0, "disagree": 0, "too_close_to_tell": 1}}, "r²SCAN+rVV10 against rev-vdW-DF2": {"on_each_member's_sign": {"agree": 0, "disagree": 0, "too_close_to_tell": 2}, "on_each_pair's_order": {"agree": 0, "disagree": 0, "too_close_to_tell": 1}, "mean_difference": 0.0, "mean_absolute_difference_as_percent_of_the_mean_size": null, "mean_absolute_difference_in_changes_between_members_as_percent_of_their_mean_size": null}, "optB88-vdW against rev-vdW-DF2": {"on_each_member's_sign": {"agree": 0, "disagree": 0, "too_close_to_tell": 2}, "on_each_pair's_order": {"agree": 0, "disagree": 0, "too_close_to_tell": 1}, "mean_difference": -0.005, "mean_absolute_difference_as_percent_of_the_mean_size": null, "mean_absolute_difference_in_changes_between_members_as_percent_of_their_mean_size": null}, "RPBE against rev-vdW-DF2": {"on_each_member's_sign": {"agree": 0, "disagree": 0, "too_close_to_tell": 2}, "on_each_pair's_order": {"agree": 0, "disagree": 0, "too_close_to_tell": 1}, "mean_difference": -0.01, "mean_absolute_difference_as_percent_of_the_mean_size": null, "mean_absolute_difference_in_changes_between_members_as_percent_of_their_mean_size": null}}}]}